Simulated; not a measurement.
{"property": "capture of carriers at a defect's level", "host": "monoclinic HfO₂", "formula": "HfO2", "space_group": "P2_1/c", "defect": "S on a site of O next to Si on a site of Hf", "symbol": "S_O–Si_Hf", "level": "(-1/-2)", "lies_on": "site 1 of O's 2 kinds (4 Hf at a mean 2.20 Å in the crystal)", "method": "Every value is calculated by DFT, and not measured, in our plane-wave PAW DFT code. Each is under its method's name: the screened hybrid HSE06; DD-r²SCAN, which is r²SCAN with a share of 1/ε∞ = 0.22 of unscreened exact exchange; the middle-range hybrid HISS; or plain r²SCAN, whose gap is too narrow. The cell has 144 sites, on r²SCAN's lattice, with one mean-value k-point and smooth cutoffs centred on 510 eV (HSE06 and HISS) and 540 eV (DD-r²SCAN and r²SCAN). Each charge's start came from a search of many sites, shapes and spins in r²SCAN and HSE06, on an earlier build. HSE06 relaxed those starts. To find two states that a downhill path joins, one charge's structure is then given the other charge and relaxed. Each method relaxed both states at those spins, and followed each along the line through the minima, with closed shells kept unpolarised. Lower electronic states were searched for at both minima's structures, and not at the other points. The points take a looser SCF tolerance than the default, which moved a test's energy by under 0.2 meV. Where the carrier leaves its orbital on the defect, the difference of the two curves is extended as a straight line. Levels have Kumagai and Oba's correction (Phys. Rev. B 89, 195205), and count from that method's own band edges. The ions beyond the cell are added, as a second vibration that a point charge displaces, to the relaxation energies, Huang–Rhys factors, light, barriers and cross-sections. Cross-sections follow Alkauskas, Yan and Van de Walle (Phys. Rev. B 90, 075202), on each method's anharmonic curves. All take HSE06's electron–phonon coupling with the bands within 26 meV of the edge, uncorrected for the cell's charge, and a point charge's Sommerfeld factor at HSE06's harmonic mean mass. That analysis is by our own code. There is no spin–orbit coupling, dispersion term, vibrational entropy or narrowing of the gap by vibrations.", "lab_check": {"result": "This kind missed most of the marks that were set before it was compared with measurements. Only its levels passed. The figures are HSE06's, mostly for Si, Ge and GaN, and no gate oxide or silicon nitride was checked.", "levels": "Passed in HSE06 and DD-r²SCAN, and missed in the other two. 55 of 57 were found, and missed by 0.13 eV on average (10% of the gap), and by up to 0.67. DD-r²SCAN's missed by 0.13, HISS's by 0.18 and r²SCAN's by 0.28. Differences within a host missed by 0.14 eV, which is 90% of their mean size, though those over 0.2 eV had the right sign in 93% of pairs. The only three in oxides (Ga₂O₃ and ZnO) were all about 0.4 eV too shallow (34 to 71% of their depth). HSE06's gaps of GaN and AlN are 8% too narrow, and the other hybrids' 5 to 16% too wide. Oxides' gaps may be further off.", "relaxation_energies": "Missed. 20 were too large by 0.17 eV on average (53% of the measured mean), as an offset and not a factor, and the other hybrids' were larger still. In GaN about 0.07 eV of that comes from how the measured ones are defined. Changes within a host were good to 28%, and those over 0.1 eV had the right sign in 96% of pairs. Ten phonon energies were 37% too low, largely as they leave out the ions beyond the cell.", "light": "Missed. All 16 energies were too low, by 0.45 eV on average (17%; DD-r²SCAN's missed by 12% and HISS's by 11%) and by up to 1.3 in ZnO, though changes over 0.2 eV within a host all had the right sign. Ten widths in GaN were within 11% on average, but their order was unreliable.", "cross_sections": "Missed badly. 30 of 44 got a value. The 16 that release under three times their relaxation energy were off by a median factor of 10, and by up to 10⁵. The other 14 were off by a median factor of about 6,000, and by up to 10¹⁰ or more, nearly all too low, as were all 7 at attractive centres.", "barriers": "Missed. The cross-sections' own had a value for only 11, which missed by 0.02 eV on average, or as much as their size. Of the 16 classical barriers on the curves, 8 were under 0.1 eV, and the rest were 0.12 to 2.3 eV. So a high barrier or a small cross-section here doesn't show that the real capture is slow."}, "known_error": "A random sample, of 69 levels of 25 defects, was repeated in HSE06 in a cell about twice as large, at one k-point. In gaps over 2 eV the levels moved by 0.3% of the gap on average, the relaxation energies by 1.5% of their mean and the barriers by 5% of theirs. In narrower gaps those were 1.3%, 7% and 27%, the last mostly in a few cases. Cross-sections typically moved under twofold, but at worst by over 10⁵ (in Ge). By the later, fuller set of those repeats, about one in nine distances between the minima, and one in seven Huang–Rhys factors, moved by 10% or more. Searching 26 crossings in all coordinates changed their barriers by about 20% of their mean, and lowered 5 by over 0.1 eV. In a small cell, VASP's HSE06 repeated 172 sums of the two relaxation energies to 0.3% of their mean in the wider gaps, and to 0.5% in the narrower. In one more it ended in another electronic state, and was 55% higher. A barrier that rests on an extended curve is rough. Searching 61 defects again, with three times the random moves, found a lower state at 7 of their 183 stable charges (4%).", "definitions": "Q is the mass-weighted distance along the straight line from the higher charge's minimum (x = 0) to the lower's (x = 1). A charge's relaxation energy is its energy at the other's structure above its own minimum. Its phonon energy is from the cell's curvature along Q about that minimum, and its Huang–Rhys factor counts the phonons in its relaxation. A barrier on the curves is the least classical energy at which the two states meet, with the carrier at its band's edge. Tunnelling or a crossing off the line can make a real activation energy far lower, and a repulsive centre's field adds to it. Marcus's is (released − λ)²/4λ, for the mean relaxation energy λ, where the two are within twofold. A capture is inverted if it releases more than the final charge's relaxation energy. Light's energies are vertical ones, between the level and that band's edge. They're given where they lie in the gap and both charges keep the carrier on the defect, and don't show that it glows. A width is at half height, for a Gaussian. It takes one vibration along the line for all those in the cell, and so is narrower than they would give wherever soft and stiff ones both take part. A cross-section is for direct capture by many phonons alone, into one final structure, and is the coefficient over √(3kT/m), with the density-of-states mass. It leaves out capture through excited or hydrogen-like states, other vibrations, Auger capture and light, so a real one can be far larger. The carrier is taken to be in its band, though many oxides trap holes by themselves. A host's atom between the sites, with an empty site beside it, has sometimes just swung aside by about 1 Å, with its bonds whole. A small v is a vacancy.", "notes_with_values_in_HSE06_unless_they_name_another_method": ["In this host HSE06 traps a hole with no defect, about 0.11 eV from its band's edge. So a defect binds one only by as much as its level is deeper than that.", "Some of these results are doubtful; see the notes after them."], "band_gap_eV": {"HSE06": 5.72, "DD-r²SCAN": 6.58, "HISS": 6.58, "r²SCAN": 4.59}, "level_above_valence_band_eV": {"HSE06": 3.77, "DD-r²SCAN": 4.34, "HISS": 4.46, "r²SCAN": 3.08}, "distance_between_the_minima_u½Å": {"HSE06": 2.74, "DD-r²SCAN": 2.68, "HISS": 2.66, "r²SCAN": 2.74}, "longest_move_of_an_atom_Å": {"HSE06": 0.25, "DD-r²SCAN": 0.24, "HISS": 0.24, "r²SCAN": 0.24}, "part_of_each_relaxation_energy_from_ions_beyond_the_cell_eV": 0.28, "states": [{"charge": -1, "net_spin_μB": 1, "structure_in_HSE06": "One Si lies between the sites, with 2 O at 1.61 Å and 1 S at 2.08 Å. One S lies 0.44 Å from a 4-fold site of O, with 1 Si at 2.08 Å, 3 Hf at 2.51 to 2.59 Å and 8 O at 2.70 to 3.10 Å. A 7-fold site of Hf is empty, 1.66 Å from the Si and 1.73 Å from the S. Those two atoms are 2.08 Å apart. Only an atom's twelve nearest neighbours are counted, and others may be as near as the last.", "relaxation_energy_eV": {"HSE06": 1.36, "DD-r²SCAN": 1.41, "HISS": 1.47, "r²SCAN": 1.3}, "phonon_energy_meV": {"HSE06": 34, "DD-r²SCAN": 36, "HISS": 37, "r²SCAN": 33}, "Huang_Rhys_factor": {"HSE06": 35.0, "DD-r²SCAN": 35.0, "HISS": 36.0, "r²SCAN": 34.0}}, {"charge": -2, "net_spin_μB": 0, "structure_in_HSE06": "One Si lies between the sites, with 2 O at 1.65 Å, 1 S at 2.17 Å and 1 Hf at 2.69 Å. One S lies 0.45 Å from a 4-fold site of O, with 1 Si at 2.17 Å, 3 Hf at 2.51 to 2.58 Å and 8 O at 2.72 to 3.09 Å. A 7-fold site of Hf is empty, 1.79 Å from the Si and 1.75 Å from the S. Those two atoms are 2.17 Å apart. Only an atom's twelve nearest neighbours are counted, and others may be as near as the last.", "relaxation_energy_eV": {"HSE06": 1.37, "DD-r²SCAN": 1.43, "HISS": 1.5, "r²SCAN": 1.28}, "phonon_energy_meV": {"HSE06": 37, "DD-r²SCAN": 39, "HISS": 41, "r²SCAN": 37}, "Huang_Rhys_factor": {"HSE06": 33.0, "DD-r²SCAN": 32.0, "HISS": 33.0, "r²SCAN": 31.0}}], "electron_capture": {"reaction": "S_O–Si_Hf(-1) + e⁻ → S_O–Si_Hf(-2)", "centre": "repulsive", "energy_released_eV": {"HSE06": 1.95, "DD-r²SCAN": 2.24, "HISS": 2.11, "r²SCAN": 1.5}, "barrier_on_the_curves_eV": {"HSE06": 0.07, "HISS": 0.07, "r²SCAN": 0.01}, "Marcus's_barrier_eV": {"HSE06": 0.06, "DD-r²SCAN": 0.12, "HISS": 0.07, "r²SCAN": 0.01}, "emitted_light_eV": {"HSE06": 0.58, "DD-r²SCAN": 0.81, "HISS": 0.61, "r²SCAN": 0.22}, "its_width_at_0_K_eV": {"DD-r²SCAN": 0.57}, "absorbed_light_that_frees_the_carrier_eV": {"HSE06": 3.31, "DD-r²SCAN": 3.65, "HISS": 3.59, "r²SCAN": 2.8}, "direct_multiphonon_cross_section_at_300_K_cm²": {"HSE06": 4.2e-19, "DD-r²SCAN": 7.5e-20, "HISS": 3.7e-19, "r²SCAN": 2.1e-18}, "its_range_among_the_hybrids_in_decades": 0.7, "in_HSE06": {"coupling_eV_per_u½Å": 0.0039, "coupling_taken_at": "S_O–Si_Hf(-2)", "Sommerfeld_factor_at_300_K": 0.009, "coefficient_at_300_K_cm³_per_s": 4e-12, "cross_section_cm²": {"150 K": 6.6e-20, "450 K": 1.1e-18}, "its_activation_energy_near_300_K_eV": 0.07}}, "hole_capture": {"reaction": "S_O–Si_Hf(-2) + h⁺ → S_O–Si_Hf(-1)", "centre": "attractive", "energy_released_eV": {"HSE06": 3.77, "DD-r²SCAN": 4.34, "HISS": 4.46, "r²SCAN": 3.08}, "barrier_rests_on_an_extended_curve_in": "HSE06", "Marcus's_barrier_eV": {"HSE06": 1.06, "DD-r²SCAN": 1.5, "HISS": 1.49, "r²SCAN": 0.62}, "emitted_light_eV": {"HSE06": 2.41, "DD-r²SCAN": 2.93, "HISS": 2.99, "r²SCAN": 1.79}, "its_width_at_0_K_eV": {"HSE06": 0.57, "DD-r²SCAN": 0.59, "HISS": 0.6, "r²SCAN": 0.55}, "absorbed_light_that_frees_the_carrier_eV": {"HSE06": 5.14, "DD-r²SCAN": 5.77, "HISS": 5.96, "r²SCAN": 4.36}, "doubts_on_the_cross_section": "An attractive centre often captures much faster through its hydrogen-like states.", "direct_multiphonon_cross_section_at_300_K_cm²": {"HSE06": "under 1e-24", "DD-r²SCAN": "under 1e-24", "HISS": "under 1e-24", "r²SCAN": 8.8e-21}, "in_HSE06": {"coupling_eV_per_u½Å": 0.012, "coupling_taken_at": "S_O–Si_Hf(-1)", "Sommerfeld_factor_at_300_K": 30.0}}, "agreement_between_methods": {"the_level_lies": {"in the gap's upper half": "HSE06, DD-r²SCAN, HISS and r²SCAN"}, "the_lower_barrier_on_the_curves_is": {"the electron's": "HSE06, DD-r²SCAN, HISS and r²SCAN"}, "the_electron's_capture_is": {"inverted": "HSE06, DD-r²SCAN, HISS and r²SCAN"}, "the_hole's_capture_is": {"inverted": "HSE06, DD-r²SCAN, HISS and r²SCAN"}, "range_of_λ_among_the_hybrids_as_percent_of_its_mean": 8}, "atoms_in_HSE06": {"orbital_that_takes_the_carrier": "By Löwdin's projections at x = 0.5 and one k-point, which can make like atoms differ, it has 39% on Si1 (mostly p), 19% on Hf4 (mostly d), 6% on O7 (mostly p) and 6% on O1 (mostly p), and 2% on the half of the atoms that is furthest from the defect.", "bonds_and_near_distances_that_change_most_Å_from_-1_to_-2": ["Hf4–Si1 2.879 → 2.689", "Hf4–O10 2.187 → 2.282", "Hf4–O9 2.233 → 2.325", "Si1–S1 2.081 → 2.168", "Hf5–O1 2.123 → 2.076", "Hf6–O5 2.179 → 2.133"], "columns": "atom | place at x = 0, in Å from the defect's middle | move to x = 1, in Å | moments at x = 0 and 1, in μB | Bader charges likewise", "nearest_atoms": ["Si1 | 1.05 0.29 -0.21 | 0.16 -0.03 0.02 | 0.36 0.00 | 2.47 1.92", "S1 | -0.74 -0.71 -0.51 | 0.06 -0.01 -0.03 | 0.03 0.00 | -1.31 -1.29", "O1 | 1.60 -0.62 0.99 | -0.13 -0.09 0.12 | 0.07 0.00 | -1.55 -1.55", "O2 | 0.87 1.88 0.02 | 0.00 -0.01 0.01 | 0.05 0.00 | -1.55 -1.55", "O3 | 0.47 1.08 2.80 | -0.01 0.00 0.06 | 0.00 0.00 | -1.30 -1.30", "O4 | -2.06 1.63 1.83 | 0.00 0.01 0.01 | 0.00 0.00 | -1.37 -1.37", "O5 | 1.24 1.07 -2.57 | 0.02 0.07 -0.09 | 0.07 0.00 | -1.37 -1.36", "Hf1 | -2.16 0.11 -2.42 | 0.02 -0.01 0.01 | 0.00 0.00 | 2.71 2.70", "O6 | -1.61 -1.32 2.07 | 0.01 0.01 0.00 | 0.00 0.00 | -1.34 -1.34", "O7 | 1.91 -1.65 -1.67 | 0.10 -0.18 -0.15 | 0.09 0.00 | -1.37 -1.36", "Hf3 | 0.15 -2.68 -1.96 | 0.03 -0.01 -0.03 | 0.01 0.00 | 2.70 2.69", "O8 | -1.62 1.75 -1.18 | -0.01 0.00 0.01 | 0.00 0.00 | -1.36 -1.36", "Hf4 | 3.01 -0.01 -2.31 | -0.08 0.00 0.06 | 0.16 0.00 | 2.69 2.61", "Hf5 | 2.10 0.02 2.95 | -0.02 -0.02 0.01 | 0.01 0.00 | 2.75 2.75", "Hf6 | 0.55 0.40 -4.53 | 0.01 0.02 -0.01 | 0.01 0.00 | 2.76 2.76", "O10 | 4.59 -1.15 -3.30 | 0.01 -0.01 0.00 | 0.00 0.00 | -1.41 -1.41"]}, "curves_in_HSE06": {"columns": "x | Q in u½Å | the cell's energy in eV above its own minimum, of S_O–Si_Hf(-1) | of S_O–Si_Hf(-2). Brackets mark a point that the curve leaves out, as one charge's electrons are changing their state there or before it, and a dash one that wasn't obtained.", "points": ["-1.71 | -4.69 | 2.487 | –", "-1.20 | -3.29 | 1.365 | (3.786)", "-0.76 | -2.10 | 0.587 | 2.823", "-0.36 | -0.99 | 0.136 | 1.872", "0.00 | 0.00 | 0.000 | 1.091", "0.25 | 0.69 | 0.066 | 0.642", "0.50 | 1.37 | 0.267 | 0.296", "0.75 | 2.06 | 0.603 | 0.077", "1.00 | 2.74 | 1.074 | 0.000", "1.34 | 3.68 | 1.931 | 0.150", "1.68 | 4.61 | 3.008 | 0.607", "2.03 | 5.56 | (4.295) | 1.402", "2.39 | 6.56 | – | 2.597"]}, "host_crystal": {"primitive_cell_Å": ["5.1136 0.0000 -0.0068", "0.0000 5.1816 0.0000", "-0.8647 0.0000 5.2237"], "supercell_matrix": [[-1, 2, -1], [1, 2, 1], [2, -1, -1]], "nearest_image_Å": 12.4, "means_over_directions_in_r²SCAN": {"optical_permittivity": 4.55, "static_permittivity": 17.6, "mean_longitudinal_optical_phonon_meV": 83}, "masses_of_one_band_and_valley_in_HSE06": {"electron": {"density_of_states": 1.6, "harmonic_mean": 1.3}, "hole": {"density_of_states": 3.1, "harmonic_mean": 2.7}}}, "notes_on_the_results": {"notes_with_values_in_HSE06_unless_they_name_another_method": ["The level between the two charges' lowest states is at 5.29 eV from the valence band's edge.", "In S_O–Si_Hf(-1), Si has left its site.", "S_O–Si_Hf(-1) is never the lowest charge (a negative U), by at least 0.09 eV: 0 and -2 are equal at 5.37 eV from the valence band's edge.", "In S_O–Si_Hf(-2), Si has left its site."]}, "run_times": ["HSE06 relaxation and search for lower electronic states in our DFT code, 4 runs (144 atoms): 31 to 56 s each on one H100.", "HSE06 in our DFT code: both charges' relaxations, the points of both curves, and the searches for lower electronic states (144 atoms): 279 s on one H100.", "HSE06 relaxation of the perfect supercell, and band edges in the primitive cell, in our DFT code (144 atoms): 19 s on one H200.", "HSE06 electron–phonon couplings with the band edges in our DFT code (144 atoms): 154 s on one H100.", "DD-r²SCAN in our DFT code: both charges' relaxations, the points of both curves, and the searches for lower electronic states (144 atoms): 289 s on one H100.", "DD-r²SCAN relaxation of the perfect supercell, and band edges in the primitive cell, in our DFT code (144 atoms): 17 s on one H200.", "HISS in our DFT code: both charges' relaxations, the points of both curves, and the searches for lower electronic states (144 atoms): 330 s on one H100.", "HISS relaxation of the perfect supercell, and band edges in the primitive cell, in our DFT code (144 atoms): 49 s on one H200.", "r²SCAN in our DFT code: both charges' relaxations, the points of both curves, and the searches for lower electronic states (144 atoms): 1,895 s on 32 vCPUs (Intel Xeon Platinum 8488C).", "r²SCAN relaxation of the perfect supercell, and band edges in the primitive cell, in our DFT code (144 atoms): 20 s on 32 vCPUs (AMD EPYC)."]}